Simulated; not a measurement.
{"formula": "V2Ni9Zn", "space_group": "P4/mmm", "property": "plasma frequency and Fermi velocity", "method": {"name": "r²SCAN", "program": "The DFT code and BoltzTraP2 26.3.1", "known_error": "In our tests on 28 metals, its plasma frequencies missed the measured ones by 13% in the median and were mostly too high, most of all in the magnets Fe and FeSn, at 1.7 and 2.6 times the measured."}, "notes": ["BoltzTraP2 interpolated the bands from 980 irreducible k-points. The sums over the Fermi surface are at 300 K, without spin–orbit coupling. The plasma frequency is Drude's, unscreened. All electrons are taken to have one mean free path λ, which isn't calculated. Correlations that make electrons heavier are left out."], "structure": {"cell": {"a": 3.521, "c": 10.528}, "sites": [["V", "2g", 0, 0, 0.3278], ["Ni", "1c", 0.5, 0.5, 0], ["Ni", "2e", 0, 0.5, 0.5], ["Ni", "2h", 0.5, 0.5, 0.3362], ["Ni", "4i", 0, 0.5, 0.1719], ["Zn", "1a", 0, 0, 0]], "relaxed_in": "r²SCAN", "starting_structure": "a calculated one from the Alexandria database"}, "values": {"plasma_frequency_eV": 2.09, "rms_fermi_velocity_1e5_m_per_s": 3.05, "resistivity_times_mean_free_path_1e-16_ohm_m2": 41.6, "lowest_plasma_frequency_eV": 1.93, "highest_plasma_frequency_eV": 2.17, "resistivity_times_mean_free_path_along_best_axis_1e-16_ohm_m2": 39.3, "resistivity_times_mean_free_path_along_worst_axis_1e-16_ohm_m2": 47.1}, "ground_state": {"method": "r²SCAN", "program": "dft", "energy_above_hull_meV_per_atom": 4, "magnetic_order": "none"}, "notes_on_the_results": {"notes": ["The plasma frequency is 2.17 eV in the ab plane and 1.93 along c, with a root mean square of 2.09. On their own k-mesh, these sums have 0.20 states per eV and atom at the Fermi level.", "The resistivity times λ is 39.3 × 10⁻¹⁶ Ω m² in the ab plane and 47.1 along c, with a harmonic mean of 41.6."]}, "run_times": {"this_property": ["r²SCAN single point with band energies (12 atoms, 324 k-points, bands at 72 k-points): 17 s on 4 vCPUs (AMD EPYC).", "r²SCAN single point with band energies, 7 runs (12 atoms, 324 k-points): from 10 s (bands at 164 k-points) to 21 s (bands at 490 k-points) on 16 vCPUs (AMD EPYC), summing to 2.0 min.", "BoltzTraP2, band interpolation and Boltzmann transport, 4 runs (12 atoms): from 4 s (11 bands, 72 irreducible k-points) to 11 s (12 bands, 980 irreducible k-points) on 4 vCPUs (AMD EPYC), summing to 26 s.", "Together these used 35 vCPU-minutes."]}}